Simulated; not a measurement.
{"formula": "Pb6LaO7Cl", "space_group": "C2/m", "property": "relaxed structure and formation energy", "method": {"name": "r²SCAN+rVV10", "program": "dft", "known_error": "On layered crystals in our tests, it missed measured formation enthalpies by 0.08 eV per atom and volumes by 1.9% on average. Its competing phases and elements may have used any of our builds. Put on one zero, their energies agreed within 0.13 meV per atom in nine of ten, but about one magnetic run in fifty ended in another state."}, "notes": ["The values with spin–orbit coupling rest on a further run, with no atom moved. All the others leave it out. In our tests on four compounds of Pb, formation energies lay 0.12 eV per atom below measured enthalpies on average without the coupling, and 0.03 below with it.", "The hull is built from a list of measured and predicted phases of these elements, in the same method. Most of those were relaxed by a learned potential and then loosely by DFT, which in a few left the potential's cell as it was.", "Without spin–orbit coupling, which lowers free atoms of Tl, Pb, Bi and Po, the cohesive energy is too high.", "A label such as Pb1 counts that element's sites, in the structure's order.", "Our list of phases has no other structure of this formula, so none was compared.", "The gap in r²SCAN+rVV10 is typically 20 to 30% too narrow, by our tests."], "values": {"formation_energy_eV_per_atom": -1.731, "energy_above_hull_meV_per_atom": 3, "cohesive_energy_eV_per_atom": 4.67, "band_gap_eV": 2.44, "gap_is_direct": false, "least_direct_gap_eV": 2.55, "density_g_per_cm3": 8.27, "volume_Å3_per_atom": 20.47, "magnetic_order": "none", "formation_energy_with_spin_orbit_eV_per_atom": -1.638, "band_gap_with_spin_orbit_eV": 2.34, "least_direct_gap_with_spin_orbit_eV": 2.47, "dimensions_of_bonding": 2, "is_polar": false, "nearest_neighbours_Å": {"Pb–O": 2.16, "La–O": 2.52, "Pb–Cl": 3.15}, "neighbours": {"Pb1 and Pb3": "3 O at 2.23 to 2.30 Å and 2 Cl at 3.15 to 3.19 Å", "Pb2": "4 O (1 at 2.17, 1 at 2.41 and 2 at 2.43 Å) [PbO₄, all to one side, with angles of 72, 82, 91 and 141°]", "Pb4": "4 O (1 at 2.16, 2 at 2.43 and 1 at 2.59 Å) and 2 Cl at 3.44 Å", "Pb5": "3 O (2 at 2.18 and 1 at 2.24 Å) [PbO₃ trigonal pyramid]", "La": "8 O (4 at 2.52, 2 at 2.58 and 2 at 2.61 Å) [LaO₈ cube]", "O1 and O2": "2 Pb at 2.16 to 2.24 Å (120 to 122° apart) and 2 La at 2.52 Å", "O3": "4 Pb (2 at 2.24, 1 at 2.41 and 1 at 2.59 Å)", "O4 and O5": "3 Pb at 2.18 to 2.43 Å and 1 La at 2.58 to 2.61 Å", "Cl": "6 Pb (2 at 3.15, 2 at 3.19 and 2 at 3.44 Å)"}, "shortest_distances_of_other_pairs_Å": {"Pb–Pb": 3.5, "Pb–La": 3.75}, "lowest_mixture_of_other_formulas": [{"formula": "PbO", "space_group": "P4/nmm", "share_of_atoms": 0.8, "formation_energy_eV_per_atom": -1.271, "structure_is_from": "the Materials Project"}, {"formula": "LaOCl", "space_group": "P4/nmm", "share_of_atoms": 0.2, "formation_energy_eV_per_atom": -3.585, "structure_is_from": "the Materials Project"}], "energy_above_that_mixture_meV_per_atom": 3}, "measured": ["Measured at an unlisted temperature: a = 18.504 Å, b = 8.090 Å, c = 9.490 Å and β = 119.06° (Siidra et al., Inorganic Chemistry, 2007; COD 4307696). The relaxed volume is 1.1% smaller. In the measured cell, the relaxed fractional coordinates put every atom within 0.09 Å of its measured place.", "Measured: volume 20.70 Å³/atom (293 K, diffraction)."], "structure": {"cell": {"a": 18.389, "b": 8.098, "c": 9.378, "beta": 118.43}, "sites": [["Pb", "4i", 0.0487, 0, 0.8219], ["Pb", "4i", 0.2013, 0, 0.2811], ["Pb", "4i", 0.3443, 0, 0.78], ["Pb", "4i", 0.4426, 0, 0.2402], ["Pb", "8j", 0.1275, 0.236, 0.5466], ["La", "4e", 0.25, 0.25, 0], ["O", "4i", 0.1774, 0, 0.0314], ["O", "4i", 0.3326, 0, 0.0062], ["O", "4i", 0.3479, 0, 0.3746], ["O", "8j", 0.1048, 0.2206, 0.7538], ["O", "8j", 0.2427, 0.2821, 0.27], ["Cl", "4g", 0, 0.274, 0]], "relaxed_in": "r²SCAN+rVV10", "before_relaxation": {"source": "a measured one from the Crystallography Open Database", "space_group": "C2/m", "cell": {"a": 18.504, "b": 8.09, "c": 9.49, "beta": 119.06}, "sites": [["Pb", "4i", 0.0492, 0, 0.8152], ["Pb", "4i", 0.1966, 0, 0.2729], ["Pb", "4i", 0.3449, 0, 0.7833], ["Pb", "4i", 0.4431, 0, 0.2384], ["Pb", "8j", 0.1299, 0.2378, 0.5486], ["La", "4e", 0.25, 0.25, 0], ["O", "4i", 0.1749, 0, 0.023], ["O", "4i", 0.3364, 0, 0.013], ["O", "4i", 0.3466, 0, 0.378], ["O", "8j", 0.1062, 0.223, 0.751], ["O", "8j", 0.2419, 0.275, 0.265], ["Cl", "4g", 0, 0.268, 0]]}}, "notes_on_the_results": {"notes": ["DFT reaches this structure both by itself and after a learned potential has taken the relaxation's first steps. No distortion of lower symmetry was looked for, except any that an order of spins or orbitals brings, so the crystal may be unstable against one.", "Through its 3 to 4 O and 0 to 2 Cl, each Pb shares a face with 0 to 1 Pb, edges with 2 to 6 Pb and 1 to 2 La, and corners with 3 to 9 Pb (Pb–O/Cl–Pb 111 to 167°). Through its 8 O, La shares edges with 10 Pb and 2 La.", "The strongest bonds, judged by their lengths, form layers, and the shortest contact between those is Pb–O at 3.83 Å.", "The formation energy is relative to fcc Pb, double hcp La, O₂ molecules and Cl₂ molecules.", "No moments survive from a start with parallel spins.", "The band gap is indirect, from a point near k = (1.04, 0, −0.26) to Γ. The least direct gap lies at a point near k = (1.17, 0, −0.33). Here k is in the reciprocal axes of the conventional cell."]}, "run_times": {"relaxation_and_ground_state": ["r²SCAN+rVV10 single point, 2 runs (30 atoms, 16 k-points, spin-polarised): 12 to 13 s each on 16 vCPUs (AMD EPYC).", "r²SCAN+rVV10 single point (30 atoms, 12 k-points): 18 s on 4 vCPUs (AMD EPYC).", "r²SCAN+rVV10 relaxation, 3 runs (30 atoms): from 14 s (12 k-points, 6 steps) to 34 s (16 k-points, 9 steps) on 16 vCPUs (AMD EPYC), summing to 68 s.", "r²SCAN+rVV10 single point with band energies, 3 runs (30 atoms, 16 k-points): from 11 s (bands at 17 k-points) to 22 s (bands at 47 k-points) on 16 vCPUs (AMD EPYC), summing to 48 s.", "r²SCAN+rVV10+SOC single point with band energies (30 atoms, 12 k-points, bands at 11 k-points): 20 s on 16 vCPUs (AMD EPYC).", "Together these used 44 vCPU-minutes."]}}